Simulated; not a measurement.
{"material": "amorphous SiO₂/largely crystalline HfO₂ with an oxide layer of 50% B and 50% Ca, at 10.9×10¹⁴ cations/cm²", "family": "thinner and thicker dipole layers between amorphous silica and largely crystalline hafnia", "design": {"dopant": "B", "codopant": "Ca", "share": 50, "cations": 12}, "added_cations_1e14_per_cm2": {"B": 5.44, "Ca": 5.44}, "method": "Learned potentials made this structure. NEP89 quenched the two films, and PET-MAD relaxed them, and then, with every mass set to 25 u, melted the middle of the stack at 5000 K, held it at 3200 K for 4.5 ps, cooled it to 1400 K in 9 ps and then to 100 K, and relaxed it. r²SCAN at 500 eV (PAW, Γ point, dipole correction) then relaxed it for up to 12 steps, towards 0.12 eV/Å. Atoms tagged 0 stayed where the potentials put them, and those tagged 2 moved as one body. The undoped stacks' and crystalline oxides' values were calculated beforehand in the DFT code, with the same PAW files. A threshold shift is the vacuum step of a blank, which is the same stack with a layer of HfO₂, less this stack's. The blank's layer has as many cations as this one. What HSE06 adds to the blank is taken from a blank with eight. No cell was tested for whether bonds still join the silica to the hafnia.", "check_against_measurements": "At this dose the method failed its check. With La, Al and Y, mean shifts from the blank were 0.37 V off, where predicting no shift gives 0.29, though the three came out in the measured order. From the stack with no layer, which wasn't the check's zero, they were 0.20 V off. The measured values were interpolated or scaled from other doses, and the other elements and quantities are unchecked at this one. No measured shift was compared for B. No measured shift was compared for Ca.", "limits": "There is no silicon channel, gate metal or fixed charge, and the layer was put at the interface by hand. The potentials have no explicit long-range electrostatics. PET-MAD's energies favour large dipoles more than r²SCAN's do, so it probably exaggerates differences between layers. The slab's free faces can set its gap. The melt's height is fixed by an assumed volume for each oxide, which the added thickness mostly repeats.", "note": "This is one small glass. Its step scatters from glass to glass by 0.6 to 1.2 V, depending on the layer, so only the mean of many is a prediction. A state's shares are as the DFT code divides it among the atoms, and another division would give other shares.", "zero_of_the_shifts": "The blank only adds HfO₂ to HfO₂, which should shift nothing, yet its vacuum step lies 0.41 ± 0.05 V from that of the stack with no layer, for an unknown cause. So the zero of these shifts is unsure by about that much, and those from the blank were mostly more negative than the measured ones.", "threshold_shift_of_all_cells_V": {"mean": -0.853, "standard_error": 0.074, "cells": 128, "mean_from_the_stack_with_no_layer": -0.443}, "r2SCAN": {"vacuum_step_hafnia_less_silica_eV": -1.395, "slab_gap_eV": 4.08, "highest_filled_state_shares": {"O": 0.95, "Si": 0.03, "Hf": 0.0, "B": 0.0, "Ca": 0.02}, "lowest_empty_state_shares": {"O": 0.45, "Si": 0.0, "Hf": 0.55, "B": 0.0, "Ca": 0.0}, "threshold_shift_V": 0.143, "largest_force_left_eV_per_angstrom": 0.232, "dopants": {"B": {"effective_coordination_number": 2.79, "oxygen_bond_angstrom": 1.354, "share_of_its_oxygens_on_Si": 0.0, "share_of_its_oxygens_on_Hf": 0.67}, "Ca": {"effective_coordination_number": 4.71, "oxygen_bond_angstrom": 2.373, "share_of_its_oxygens_on_Si": 0.4, "share_of_its_oxygens_on_Hf": 0.4}}, "Si_O_Si_bridges": 45, "oxygens_on_one_Si": 6, "O_O_bonds": 0}, "structure_from_the_learned_potentials": {"cell_angstrom": [10.5, 10.5, 30.0], "elements": "O O O O Si O O Si Si Si O O Si O O O O Si Si O O O O O Si Si O Si O O O O O Si Si Si O Si Si Si Si O O O O O O Si O O O O O O O O O O Si Si Si O O Si O O Si O O O Si O O O Hf O O Hf O O O Hf O O Hf O Hf Hf O O O O Hf Hf Hf O O O Hf Hf O O O O O O O Hf Hf Hf Hf O O Hf Hf O O O O Hf O O Hf Hf O Hf O Hf O O O Hf O O O O O O Hf O O O O O O O O B Ca O Ca B B O O O Ca B O Ca O O Ca O B O O B O Ca O", "tags": "010010111110011101101110100110101000000001110010011010100001000001101110212112121222212221121112211222222211111112221111121121121212121222221211111111111111111111111111111", "positions_angstrom": [[6.782, 2.084, 7.583], [7.65, 8.488, 12.975], [2.41, 1.189, 8.381], [6.141, 0.869, 5.344], [9.169, 8.497, 12.34], [6.708, 7.78, 6.612], [5.282, 7.32, 12.327], [9.513, 2.439, 11.258], [10.362, 5.07, 9.902], [6.012, 8.716, 12.907], [2.056, 6.925, 13.186], [4.824, 8.987, 5.464], [7.979, 6.825, 7.03], [5.257, 2.183, 12.066], [4.548, 6.216, 9.937], [9.069, 8.423, 10.716], [10.348, 5.186, 8.265], [2.478, 0.298, 9.771], [8.379, 7.215, 9.905], [9.706, 1.882, 7.986], [1.27, 0.459, 10.821], [8.934, 4.082, 16.859], [8.911, 5.74, 10.338], [5.014, 4.557, 7.78], [5.266, 0.82, 11.193], [10.426, 5.354, 6.65], [1.465, 5.712, 6.198], [0.792, 6.183, 12.51], [2.311, 9.268, 9.28], [2.702, 5.34, 8.476], [0.894, 5.95, 10.835], [10.083, 3.88, 6.093], [10.37, 3.517, 10.343], [9.359, 0.531, 8.82], [7.016, 2.098, 5.97], [4.957, 0.007, 6.072], [5.346, 5.989, 5.522], [6.513, 0.741, 8.44], [1.21, 9.049, 8.104], [5.143, 7.518, 6.132], [9.977, 2.309, 6.439], [6.844, 7.15, 10.348], [0.033, 1.877, 12.469], [9.872, 7.106, 12.813], [9.336, 6.486, 6.154], [7.905, 10.429, 8.459], [6.192, 1.143, 9.935], [2.366, 6.455, 7.349], [0.948, 1.643, 6.104], [5.733, 9.972, 11.927], [8.27, 3.074, 11.972], [7.331, 5.355, 7.219], [10.117, 9.752, 12.68], [8.602, 1.874, 5.63], [4.186, 3.651, 10.121], [1.222, 7.476, 7.894], [6.362, 3.542, 5.57], [3.753, 7.246, 6.995], [2.174, 0.802, 6.784], [5.658, 6.373, 11.071], [5.979, 4.816, 6.5], [10.334, 9.829, 8.379], [5.356, 10.391, 7.669], [4.13, 4.898, 9.097], [1.809, 9.721, 6.756], [3.797, 0.551, 10.611], [4.742, 3.672, 11.672], [3.577, 0.885, 5.964], [9.258, 1.093, 10.34], [5.939, 4.876, 11.705], [0.75, 0.402, 12.368], [8.545, 7.534, 8.35], [7.551, 5.65, 22.83], [2.624, 7.321, 16.188], [2.299, 6.769, 23.126], [4.496, 5.961, 19.944], [7.414, 2.268, 18.595], [9.301, 1.518, 23.128], [2.357, 6.827, 21.0], [7.549, 8.176, 22.638], [1.813, 1.573, 20.752], [4.049, 4.186, 24.227], [4.041, 2.929, 22.643], [5.8, 8.142, 24.589], [2.299, 1.52, 23.128], [5.967, 7.552, 21.018], [5.801, 6.768, 23.121], [4.049, 9.435, 24.224], [2.302, 5.335, 24.656], [0.149, 8.67, 16.672], [1.194, 6.865, 18.845], [0.546, 8.176, 22.64], [8.069, 5.962, 19.657], [8.927, 2.039, 17.413], [1.383, 0.266, 19.34], [5.803, 5.334, 24.65], [0.548, 2.926, 22.645], [5.004, 9.747, 20.063], [8.929, 8.902, 17.739], [5.8, 1.518, 23.126], [9.3, 2.89, 24.598], [2.297, 8.142, 24.596], [5.8, 0.082, 24.653], [2.301, 0.084, 24.654], [4.049, 0.403, 22.834], [7.549, 2.926, 22.642], [8.795, 2.158, 15.241], [7.768, 6.06, 16.426], [6.764, 9.432, 20.907], [0.628, 7.904, 20.489], [4.043, 8.026, 20.378], [9.05, 4.228, 20.044], [2.242, 9.281, 20.371], [0.549, 9.431, 24.225], [7.55, 9.43, 24.223], [9.3, 0.081, 24.655], [6.396, 4.545, 20.351], [1.564, 4.357, 20.319], [6.18, 1.346, 20.997], [0.721, 6.868, 16.921], [9.354, 6.956, 20.968], [7.55, 0.401, 22.836], [0.272, 2.959, 20.502], [7.522, 2.78, 20.512], [9.299, 8.139, 24.593], [2.67, 5.41, 19.227], [3.634, 4.133, 12.708], [7.551, 4.184, 24.223], [7.745, 8.914, 19.394], [9.299, 5.333, 24.652], [0.619, 3.609, 15.917], [0.55, 4.183, 24.229], [3.662, 7.728, 18.326], [5.799, 2.894, 24.594], [10.365, 9.42, 19.344], [0.55, 0.4, 22.835], [0.552, 5.648, 22.836], [2.298, 2.893, 24.6], [9.302, 6.767, 23.123], [4.041, 8.178, 22.64], [9.191, 1.701, 21.046], [4.049, 5.652, 22.835], [0.052, 1.885, 18.661], [4.308, 3.828, 19.22], [9.983, 5.746, 15.701], [6.792, 5.518, 14.838], [3.64, 9.359, 16.54], [3.861, 0.05, 17.257], [4.701, 1.541, 19.28], [8.418, 0.178, 17.039], [6.328, 9.844, 15.904], [5.129, 4.743, 19.811], [7.979, 1.409, 14.618], [1.892, 4.93, 17.374], [1.928, 0.334, 13.436], [5.177, 8.839, 14.265], [2.764, 8.88, 14.203], [1.912, 4.19, 16.209], [6.823, 5.784, 18.101], [4.279, 5.647, 14.215], [0.311, 4.769, 13.109], [5.032, 0.659, 17.212], [1.739, 3.119, 13.568], [7.652, 8.057, 16.406], [3.326, 8.106, 17.081], [9.243, 6.746, 18.127], [2.838, 0.544, 18.043], [10.021, 4.426, 16.128], [7.112, 0.625, 14.194], [8.361, 4.945, 13.031], [2.894, 4.1, 15.348]]}, "structure_after_r2SCAN": {"cell_angstrom": [10.5, 10.5, 30.0], "elements": "O O O O Si O O Si Si Si O O Si O O O O Si Si O O O O O Si Si O Si O O O O O Si Si Si O Si Si Si Si O O O O O O Si O O O O O O O O O O Si Si Si O O Si O O Si O O O Si O O O Hf O O Hf O O O Hf O O Hf O Hf Hf O O O O Hf Hf Hf O O O Hf Hf O O O O O O O Hf Hf Hf Hf O O Hf Hf O O O O Hf O O Hf Hf O Hf O Hf O O O Hf O O O O O O Hf O O O O O O O O B Ca O Ca B B O O O Ca B O Ca O O Ca O B O O B O Ca O", "tags": "010010111110011101101110100110101000000001110010011010100001000001101110212112121222212221121112211222222211111112221111121121121212121222221211111111111111111111111111111", "positions_angstrom": [[6.782, 2.084, 7.583], [7.7, 8.562, 12.947], [2.41, 1.189, 8.381], [6.141, 0.869, 5.344], [9.212, 8.578, 12.294], [6.708, 7.78, 6.612], [5.281, 7.413, 12.307], [9.485, 2.492, 11.241], [10.374, 5.105, 9.898], [6.07, 8.79, 12.856], [2.106, 7.012, 13.111], [4.824, 8.987, 5.464], [7.979, 6.825, 7.03], [5.242, 2.208, 12.075], [4.565, 6.229, 9.92], [9.069, 8.498, 10.676], [10.348, 5.186, 8.265], [2.482, 0.315, 9.772], [8.392, 7.251, 9.91], [9.706, 1.882, 7.986], [1.274, 0.556, 10.803], [8.749, 4.811, 16.708], [8.946, 5.793, 10.352], [5.014, 4.557, 7.78], [5.278, 0.868, 11.165], [10.426, 5.354, 6.65], [1.465, 5.712, 6.198], [0.83, 6.263, 12.464], [2.286, 9.28, 9.305], [2.702, 5.34, 8.476], [0.938, 5.978, 10.8], [10.083, 3.88, 6.093], [10.354, 3.554, 10.339], [9.359, 0.531, 8.82], [7.016, 2.098, 5.97], [4.957, 0.007, 6.072], [5.346, 5.989, 5.522], [6.513, 0.741, 8.44], [1.21, 9.049, 8.104], [5.143, 7.518, 6.132], [9.977, 2.309, 6.439], [6.863, 7.16, 10.37], [-0.004, 1.959, 12.468], [9.924, 7.191, 12.737], [9.336, 6.486, 6.154], [7.905, 10.429, 8.459], [6.173, 1.231, 9.903], [2.366, 6.455, 7.349], [0.948, 1.643, 6.104], [5.832, 10.022, 11.834], [8.26, 3.151, 11.982], [7.331, 5.355, 7.219], [10.177, 9.818, 12.646], [8.602, 1.874, 5.63], [4.161, 3.674, 10.148], [1.222, 7.476, 7.894], [6.362, 3.542, 5.57], [3.753, 7.246, 6.995], [2.174, 0.802, 6.784], [5.65, 6.413, 11.078], [5.979, 4.816, 6.5], [10.334, 9.829, 8.379], [5.356, 10.391, 7.669], [4.13, 4.898, 9.097], [1.809, 9.721, 6.756], [3.805, 0.534, 10.622], [4.706, 3.698, 11.7], [3.577, 0.885, 5.964], [9.237, 1.133, 10.336], [5.874, 4.926, 11.756], [0.755, 0.516, 12.347], [8.545, 7.534, 8.35], [7.449, 6.494, 22.62], [2.504, 8.029, 16.046], [2.197, 7.613, 22.917], [4.394, 6.74, 19.855], [7.318, 2.989, 18.403], [9.199, 2.361, 22.918], [2.257, 7.651, 20.794], [7.447, 9.02, 22.428], [1.693, 2.36, 20.531], [3.947, 5.029, 24.017], [3.939, 3.772, 22.434], [5.697, 8.985, 24.38], [2.197, 2.364, 22.918], [5.875, 8.38, 20.82], [5.699, 7.611, 22.912], [3.946, 10.278, 24.015], [2.2, 6.179, 24.447], [0.033, 9.352, 16.433], [1.068, 7.626, 18.654], [0.444, 9.019, 22.431], [7.97, 6.777, 19.468], [8.816, 2.771, 17.193], [1.333, 1.06, 19.095], [5.7, 6.177, 24.44], [0.445, 3.77, 22.436], [4.966, 10.529, 19.757], [8.843, 9.636, 17.484], [5.698, 2.362, 22.917], [9.198, 3.734, 24.388], [2.195, 8.986, 24.386], [5.697, 0.926, 24.443], [2.198, 0.928, 24.444], [3.947, 1.247, 22.625], [7.447, 3.769, 22.433], [8.606, 2.955, 14.934], [7.624, 6.745, 16.251], [6.693, 10.23, 20.664], [0.539, 8.718, 20.268], [3.957, 8.846, 20.184], [8.962, 5.038, 19.836], [2.169, 10.092, 20.158], [0.447, 10.275, 24.016], [7.448, 10.274, 24.014], [9.198, 0.924, 24.445], [6.323, 5.35, 20.154], [1.497, 5.141, 20.103], [6.069, 2.176, 20.775], [0.586, 7.552, 16.743], [9.265, 7.776, 20.756], [7.448, 1.245, 22.626], [0.188, 3.756, 20.276], [7.436, 3.59, 20.313], [9.197, 8.983, 24.383], [2.601, 6.223, 19.035], [3.606, 4.128, 12.757], [7.449, 5.028, 24.013], [7.7, 9.618, 19.195], [9.197, 6.177, 24.442], [0.439, 4.198, 15.957], [0.448, 5.026, 24.02], [3.54, 8.411, 18.166], [5.696, 3.737, 24.385], [10.313, 10.21, 19.081], [0.448, 1.243, 22.625], [0.45, 6.492, 22.627], [2.196, 3.736, 24.39], [9.2, 7.61, 22.914], [3.939, 9.022, 22.431], [9.094, 2.524, 20.849], [3.947, 6.496, 22.626], [-0.066, 2.633, 18.45], [4.274, 4.661, 18.937], [9.909, 6.372, 15.509], [6.669, 5.963, 14.757], [3.662, 10.014, 16.359], [3.821, 0.76, 16.983], [4.761, 2.377, 18.879], [8.329, 0.917, 16.799], [6.256, 10.508, 15.595], [5.056, 5.557, 19.612], [8.045, 2.01, 14.252], [1.802, 5.662, 17.185], [1.945, 0.52, 13.404], [5.232, 9.067, 14.185], [2.866, 9.055, 13.957], [1.772, 4.736, 16.164], [6.678, 6.604, 17.932], [4.28, 5.754, 14.159], [0.333, 4.871, 13.106], [4.957, 1.424, 16.827], [1.71, 3.211, 13.652], [7.576, 8.757, 16.185], [3.238, 8.804, 16.911], [9.143, 7.446, 17.893], [2.813, 1.254, 17.795], [9.894, 5.102, 16.036], [7.378, 1.014, 13.906], [8.436, 4.973, 13.155], [2.761, 4.4, 15.371]]}, "run_times": ["melt and quench of 2 cells with the learned potential PET-MAD, 64 runs (171 atoms): 2,069 to 6,524 s each on 4 vCPUs (AMD EPYC, Intel Xeon).", "r²SCAN relaxation, 128 runs (171 atoms): 123 to 849 s each on 16 vCPUs (AMD EPYC, Intel Xeon).", "HSE06 single point, 4 runs (171 atoms): 473 to 707 s each on 16 vCPUs (AMD EPYC)."]}